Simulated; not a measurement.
{"film": "amorphous In–Ga–Zn oxide (In:Ga:Zn = 4:1:1)", "defect": "one added H", "method": "Plane-wave PAW DFT in VASP 6.6.1, with the potentials In_d, Ga_d_GW, Zn, O and H, at 450 eV, in a periodic amorphous cell of about 72 metal atoms, made self-consistent at the one k-point (¼, ¼, ¼). Each run begins with a rough one in PBEsol, which in a charged cell gives a BRMIX warning, as it starts from neutral atoms. Every run is a single point at a structure that r²SCAN relaxed in our DFT code, in a cell that a learned potential had quenched. A defect's structure is a minimum from a search about one site. It needn't be the lowest there, nor its charge the stable one. The cell has one defect for about 100 O, and a uniform background cancels any charge. Its O are matched to the perfect film's by the least movement, which also names any vacant site, and a distance from the defect is from the nearest of that site and its H. r²SCAN and LAK are meta-GGAs, and HSE06 is a screened hybrid. A quadrupole coupling, as NMR sees it, is C_Q = eQV_zz/h, where V_zz is the largest principal value in size of the electric field gradient at the nucleus, with the atoms at rest and no spin. η is that tensor's asymmetry, from 0 to 1, and near 1 the sign of C_Q means little. Q is 2.85783 for ²H, −25.58 for ¹⁷O, 772 for ¹¹⁵In, 107 for ⁷¹Ga and 122 for ⁶⁷Zn, in mb (Pyykkö, Mol. Phys. 116, 1328, 2018), the last good to 8%. The cores are frozen, so their polarisation is left out. The atoms described are any H, any hydroxyl's O, the nearest metal to any H on metal and, where electrons are trapped, the nearby metal or pair of metals whose spheres gain most s electrons in r²SCAN. Beside an H, those must also match the metals that hold the electrons in our DFT code. If that leaves no O or no metal, the most changed one is added, which is that within 4 Å whose 1s level the defect moves most, up or down. In, Ga and Zn count as bonded to O within 2.65, 2.35 and 2.5 Å, and to H within 2.45, 2.2 and 2.25, and H to O within 1.3.", "film's_making": "The film is modelled by 7 cubic, periodic and stoichiometric cells of 174 atoms, with no surface and no hydrogen of their own. A learned potential cooled each from a melt, at 10 K/ps from 1,900 to 700 K, at no pressure. 1 more of this film's cells was dropped for beginning to crystallise. r²SCAN relaxed the cells to zero pressure, though a cube keeps a shear stress of about 1 GPa, and aged them: it put a vacancy (neutral, and +2) or a proton at each O, or a hydride beside each metal atom, relaxed, undid that and relaxed again, and kept any form that was over 0.04 eV lower with no O–O or metal–metal bond. A wider search can still find lower ones. A sputtered or ALD film isn't made so, and its structure may differ.", "known_errors": "Against PySCF's r²SCAN with all electrons in 11 small molecules, the gradients at In, Ga and Zn were on average 10 to 12% too small with the usual potentials, and 2 to 4% with semicore ones, which free the next s and p shells. With either they were about 4% too small at O, and 3% too large at H. In four cells of amorphous InGaZnO₄, semicore potentials raised In's by 10%, Ga's by 9% and Zn's by 4%. No value here is corrected for that. In five defects' cells with the usual potentials, a cutoff of 600 eV or four k-points moved an element's in r²SCAN by under 1% on average. No larger cell was tried, and no second code has repeated a film.", "lab_check": "Against seven measured couplings of Zn, Ga and O in crystalline oxides and hydroxides, r²SCAN's median miss was 20%, which misses our bar of 15%, LAK's 20% and HSE06's 18%. r²SCAN's were 20 to 26% too small at three Ga, 43% at the one Zn, and up to 17% too large at three O. With semicore potentials, which we tried afterwards, its median miss was 18%. We found none at In or H, or in a film.", "series": "Quadrupole couplings: added H atoms in amorphous In–Ga–Zn oxide (In:Ga:Zn = 4:1:1)", "cell": {"name": "cell 6, site 86", "atoms_with_no_defect": "In48 Ga12 Zn12 O102", "side_Å": 13.17, "film's_density_g/cm³": 6.37}, "charge": "−1", "hydrogen_is": "a hydroxyl", "atoms_within_4_Å_of_the_defect_or_described_below,_by_their_numbers_in_this_cell,_xyz_in_Å": "H 174: 0.00 0.00 0.00; O 152: 0.41 -0.47 -0.74; O 102: -1.56 1.41 -0.14; Zn 62: 0.13 0.84 -2.20; In 45: 2.27 -1.38 -0.08; O 147: 2.41 0.12 1.58; In 19: -2.09 1.24 1.92; Ga 56: -2.70 0.61 -1.39; O 88: -0.20 1.74 2.57; O 89: 1.09 -2.69 1.14; Ga 52: 1.21 0.60 2.88; O 86: 0.95 2.57 -1.73; O 95: -2.65 -0.76 1.82; Zn 60: -2.70 -1.98 0.20; O 129: -1.68 0.65 -2.93; O 111: 3.39 0.31 -0.94; O 166: -1.41 -3.19 -0.86; O 83: 0.33 -1.05 3.43; O 115: 2.07 2.73 1.17; Ga 53: 3.34 1.61 0.42; Zn 70: -0.20 -2.83 -2.47; Ga 55: -0.31 -3.75 0.59; O 99: -3.51 -0.98 -1.30; O 163: 1.58 0.46 -3.53; Ga 58: 1.48 -1.42 -3.51", "about_this_form": ["In r²SCAN this form's highest filled level lies over the conduction edge or within 0.3 eV of it, so in a larger cell the band may take its electrons.", "Its H is bonded as at charge +1, and metals nearby trap the two further electrons. Except in Ga-rich films with no In, such forms nearly always lie over their site's form at +1 in HSE06, even with the Fermi level at the conduction edge.", "The film doesn't go back once this defect is undone, so its changes include a lasting rearrangement."], "nuclei": [{"nucleus": "²H of atom 174", "is": "a hydroxyl's H", "neighbours_(and_how_many_O_each_metal_has)": "nearest O at 0.968 and 2.10 Å; its O has Zn at 1.98 Å (4 O), In at 2.17 Å (6 O)", "C_Q_MHz": {"r²SCAN": 0.298, "LAK": 0.299, "HSE06": 0.3}, "η": {"r²SCAN": 0.04, "LAK": 0.05, "HSE06": 0.04}}, {"nucleus": "¹⁷O of atom 152", "is": "a hydroxyl's O", "neighbours_(and_how_many_O_each_metal_has)": "Zn at 1.98 Å (4 O), In at 2.17 Å (6 O); H at 0.968 Å", "from_the_defect_Å": 0.97, "in_the_perfect_film": "Zn at 1.91 Å (4 O), Zn at 1.91 Å (4 O), In at 2.12 Å (6 O)", "moved_from_there_Å": 0.9, "in_the_perfect_film_in_r²SCAN": {"C_Q_MHz": 5.21, "η": 0.16}, "C_Q_MHz": {"r²SCAN": -6.5, "LAK": -6.76, "HSE06": -6.54}, "η": {"r²SCAN": 0.87, "LAK": 0.76, "HSE06": 0.91}}, {"nucleus": "⁷¹Ga of atom 58", "is": "a metal with a share of the trapped electrons", "neighbours": "O at 1.86, 1.88 and 2.00 Å; nearest metal Zn at 2.44 Å", "from_the_defect_Å": 4.07, "in_the_perfect_film": "O at 1.84, 1.90, 2.01, 2.03 and 2.03 Å; nearest metal Zn at 2.81 Å", "moved_from_there_Å": 1.83, "s_electrons_gained_in_r²SCAN": 0.15, "in_the_perfect_film_in_r²SCAN": {"C_Q_MHz": -21.0, "η": 0.34}, "C_Q_MHz": {"r²SCAN": 21.6, "LAK": 22.8, "HSE06": 23.0}, "η": {"r²SCAN": 0.34, "LAK": 0.21, "HSE06": 0.26}}, {"nucleus": "⁶⁷Zn of atom 70", "is": "a metal with a share of the trapped electrons", "neighbours": "O at 1.98, 2.04 and 2.05 Å; nearest metal Ga at 2.44 Å", "from_the_defect_Å": 3.76, "in_the_perfect_film": "O at 1.91, 1.94, 2.08 and 2.10 Å; nearest metal In at 3.11 Å", "moved_from_there_Å": 0.31, "s_electrons_gained_in_r²SCAN": 0.08, "in_the_perfect_film_in_r²SCAN": {"C_Q_MHz": 23.8, "η": 0.95}, "C_Q_MHz": {"r²SCAN": 15.5, "LAK": 16.5, "HSE06": 17.2}, "η": {"r²SCAN": 0.37, "LAK": 0.37, "HSE06": 0.35}}], "other_atoms_within_4_Å": {"columns": "the atom (and its neighbours), its distance from the defect in Å, C_Q in MHz in the perfect film in r²SCAN, the same here in r²SCAN, LAK and HSE06, and η here in r²SCAN", "rows": ["O 102 (In2Ga) 2.10 3.77 3.41 3.27 3.48 0.30", "Zn 62 (4 O) 2.36 -18.7 9.6 -9.7 -9.7 0.97", "In 45 (6 O) 2.65 145 144 140 150 0.06", "O 147 (In2Ga2) 2.88 -3.58 -3.50 -3.32 -3.61 0.51", "In 19 (5 O) 3.10 83 -85 -85 -90 0.62", "Ga 56 (4 O) 3.10 21.9 19.9 19.9 20.7 0.86", "O 88 (In2Ga) 3.11 5.28 5.10 4.74 5.32 0.15", "O 89 (In2Ga) 3.12 5.91 6.03 5.63 6.27 0.29", "Ga 52 (4 O) 3.18 16.7 17.2 17.3 17.8 0.84", "O 86 (In3Zn) 3.24 -3.30 -2.45 -2.29 -2.54 0.57", "O 95 (In3Zn) 3.30 2.36 2.46 2.21 2.65 0.86", "Zn 60 (5 O, was 4 O) 3.35 16.5 15.9 16.3 16.1 0.41", "O 129 (InGaZn) 3.44 4.26 3.99 3.74 4.18 0.71", "O 111 (In3Ga) 3.53 -2.33 -2.49 -2.40 -2.57 0.70", "O 166 (InGaZn2) 3.59 -3.22 -2.68 -2.58 -2.83 0.92", "O 83 (In3Ga) 3.60 -2.38 -2.67 -2.56 -2.75 0.53", "O 115 (In2Ga) 3.62 4.44 4.33 4.12 4.45 0.26", "Ga 53 (5 O) 3.73 -17.7 -18.1 -18.3 -18.6 0.66", "Ga 55 (4 O) 3.81 17.9 17.8 17.7 18.3 0.67", "O 99 (InGaZn) 3.87 5.77 5.75 5.35 6.00 0.24", "O 163 (InGaZn2) 3.90 -3.13 -3.51 -3.30 -3.50 0.69"]}, "run_times": ["r²SCAN ground state, with core levels and field gradients, in VASP, 2 runs (174 to 175 atoms): 699 to 996 s each on 16 vCPUs (AMD EPYC).", "LAK ground state, with core levels and field gradients, in VASP (175 atoms): 1,023 s on 16 vCPUs (AMD EPYC).", "HSE06 ground state, with core levels and field gradients, in VASP (175 atoms): 3,231 s on 16 vCPUs (Intel Xeon)."]}